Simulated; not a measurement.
{"formula": "TlPuSn2Cl8", "space_group": "P-1", "property": "magnetic ground state among collinear orders", "method": {"name": "r²SCAN+U (U = 1 eV on Pu)", "program": "dft", "known_error": "Our tests don't give its error for the magnetic order of a compound of Np or Pu, and it can choose the wrong order, or give one to a crystal that really has none."}, "notes": ["The moments are spins alone, and a site's is that within a sphere whose radius is about 0.4 of its atom's shortest bond.", "The values with spin–orbit coupling rest on a further run, with no atom moved and the spins started along c. All the others leave it out. A small change in an actinide's spin doesn't show that the coupling matters little.", "The moments on plutonium are the spins alone, without the orbital moment, which opposes the spin and is usually as large or larger. The real moments on plutonium, and their order, may be quite different, or they may vanish. With five 5f electrons plutonium's real moment is about 1 μB at most, and with six it is zero, so a larger spin here doesn't mean a larger real moment.", "With spin–orbit coupling a gap in r²SCAN+U is usually too narrow, so it needn't be nearer the real one than the gap without."], "caution": "Some of these results are doubtful; see the notes after them.", "structure": {"cell": {"a": 6.207, "b": 6.812, "c": 9.25, "alpha": 85.74, "beta": 87.62, "gamma": 89.23}, "sites": [["Tl", "1a", 0, 0, 0], ["Pu", "1b", 0, 0, 0.5], ["Sn", "2i", 0.5129, 0.4961, 0.2475], ["Cl", "2i", 0.2208, 0.8234, 0.2852], ["Cl", "2i", 0.2554, 0.3352, 0.4598], ["Cl", "2i", 0.2662, 0.8695, 0.7164], ["Cl", "2i", 0.2645, 0.3745, 0.0662]], "relaxed_in": "r²SCAN+U (U = 1 eV on Pu)", "starting_structure": "a calculated one from the Alexandria database"}, "values": {"magnetic_order": "ferromagnetic", "kind_of_order_is_decided_in_this_method": false, "net_moment_μB_per_formula_unit": 5.0, "magnetisation_T": 0.15, "site_moments_μB": {"Pu": 4.72}, "with_spin_orbit": {"sizes_of_spin_moments_μB": {"Pu": 4.55}, "net_spin_moment_μB_per_formula_unit": 4.85}, "without_it_on_the_same_k_points": {"sizes_of_spin_moments_μB": {"Pu": 4.72}, "net_spin_moment_μB_per_formula_unit": 5.0}}, "ground_state": {"method": "r²SCAN+U", "program": "dft", "energy_above_hull_meV_per_atom": 45}, "notes_on_the_results": {"notes": ["The lowest orders that were compared lie within 1 meV per magnetic atom of each other, so in this method the crystal would order only below about 10 K, if at all, unless other pairs of spins couple more strongly.", "The magnetic order is undecided, since the lowest states are too close to rank with confidence. One of them has opposed spins and no net moment, and the values are for another.", "This is the lowest state found from eight collinear starts. With the full k-points, and relaxed only where that promised a gain, the best other state, in which the share of Pu–Pu pairs that are opposed is none at 6.21 Å, none at 6.81 Å and all at 9.25 Å, lies within 0.1 meV per Pu of it.", "The electrons with a U may settle in several states, and this is the lowest that a search found in this cell."]}}